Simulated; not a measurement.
{"formula": "KNiMnS3", "space_group": "P2_1/m", "property": "magnetic ground state among collinear orders", "method": {"name": "r²SCAN", "program": "dft", "known_error": "On metals of V to Ni other than oxides and halides in our tests, it told rightly whether a magnet has a net moment or is an antiferromagnet in 82 of 96, made strong magnets' net moments 14% too large on average, and gave moments to 13 of 22 that have no magnetic order. Its competing phases and elements may have used any of our builds. Put on one zero, their energies agreed within 0.13 meV per atom in nine of ten, but about one magnetic run in fifty ended in another state."}, "notes": ["The moments are spins alone, and a site's is that within a sphere whose radius is about 0.4 of its atom's shortest bond.", "A label such as S1 counts that element's sites, in the structure's order.", "Plain r²SCAN's moments in the antiferromagnetic metals that we tested were about right where the measured ones are large, but 1 to 2 μB too high where those are about 2 μB or less. Plain r²SCAN also gives moments, small or large, to many metals that have no magnetic order.", "Without a U, r²SCAN can turn an insulating sulfide or selenide with moments into a metal, as r²SCAN did GaV₄S₈ in our tests, though most such metals had no gap in HSE06 either."], "caution": "Some of these results are doubtful; see the notes after them.", "values": {"magnetic_order": "antiferromagnetic", "kind_of_order_is_decided_in_this_method": true, "net_moment_μB_per_formula_unit": 0.0, "site_moments_μB": {"Ni": [1.12, -1.12], "Mn": [3.66, -3.66], "S1": [0.14, -0.14], "S2": [0.11, -0.11], "S3": [0.22, -0.22]}, "list_of_orders": [{"order": "the ground state's order (spins opposed in all of the Mn–Mn pairs at 3.43 Å, all at 7.22 Å and none at 7.72 Å)", "energy_meV_per_magnetic_atom": -91}, {"order": "spins opposed in all of the Mn–Mn pairs at 3.43 Å, none at 7.22 Å and none at 7.72 Å", "energy_meV_per_magnetic_atom": -90}, {"order": "parallel spins on Mn with Ni opposed", "energy_meV_per_magnetic_atom": -74}, {"order": "spins opposed in half of the Mn–Mn pairs at 3.43 Å, half at 7.22 Å and half at 7.72 Å", "energy_meV_per_magnetic_atom": -27}, {"order": "parallel spins", "energy_meV_per_magnetic_atom": 0}]}, "structure": {"cell": {"a": 8.368, "b": 3.538, "c": 9.186, "beta": 107.25}, "sites": [["K", "2e", 0.1949, 0.25, 0.227], ["Ni", "2e", 0.0803, 0.25, 0.5931], ["Mn", "2e", 0.6493, 0.25, 0.1332], ["S", "2e", 0.1523, 0.25, 0.8491], ["S", "2e", 0.5294, 0.25, 0.8435], ["S", "2e", 0.8011, 0.25, 0.4765]], "relaxed_in": "r²SCAN", "starting_structure": "a calculated one from the Alexandria database"}, "ground_state": {"method": "r²SCAN", "program": "dft", "energy_above_hull_meV_per_atom": 64}, "notes_on_the_results": {"notes": ["By their coarse meshes of k-points, the list's energies can be several meV off.", "Spins are parallel out to 2.55 Å, and opposed in all of the Mn–Ni pairs at 3.35 Å and in all of the Mn–Mn pairs at 3.43 Å.", "This is the lowest state found from 35 collinear starts. The list's distances and energies, per Ni or Mn atom, are from rougher runs with fewer k-points, on one structure close to the final one. With the two compared states relaxed and with the full k-points, this state lies 11.0 meV per Ni or Mn atom below the state whose large Mn spins are parallel. The list leaves out further states, from −21 up."]}}